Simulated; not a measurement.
{"formula": "Pd2PtAu2", "space_group": "R-3m", "property": "orbital make-up of the electronic states", "method": {"name": "r²SCAN, with Löwdin's projections of the states", "program": "our DFT code", "known_error": "In our tests on 61 crystals, our DFT code and VASP agreed within 0.05 eV on a centre and 1 point on a share nine times in ten, but another choice of orbitals often changes a share by 10 to 60% of itself, and typically moves a centre by 0.1 eV, or by 0.3 for an early metal's d and 0.7 for a metal's p."}, "notes": ["Our DFT code projects the states on free atoms' orbitals, made orthogonal by Löwdin's method, and our own script averages over energy, so counts and shares are approximate.", "A shell's centre is the mean energy of the middle 80% of its filled states, over all its element's atoms, and its marks are the means around their 10% and 90% points. Its count includes its share of the bonds, so a formally empty shell has one too.", "Energies are from the Fermi level, and states are counted down to −12 eV. A shell may have gaps between its marks, so its centre is a mean and needn't be a level. Weight in a distant band can pull a mark far out, and the centre too.", "Densities of states are of both spins, and are converged to about 5%, except beside narrow peaks and in dips. Those at the Fermi level are averaged over about 0.1 eV, so beside a steep edge they take in its tail.", "The rest of the states lies in shells that aren't named, such as most elements' outer s, or in no orbital, as between the atoms. Most metals' empty p shells aren't projected on, so their neighbours' counts and shares take in part of that weight.", "These states are calculated without spin–orbit coupling, which would split Au 5d and Pt 5d.", "The remaining notes are on the crystal's structure and ground state.", "The magnetic orders were compared without spin–orbit coupling, which is strong on Pt, and can change which is lowest."], "caution": "The crystal's structure or ground state is in some doubt; see the notes after the results.", "values": {"filled_shells": {"Pd 4d": {"electrons_per_atom": 9.3, "centre_eV": -2.39, "lower_mark_eV": -4.8, "upper_mark_eV": -0.5}, "Pt 5d": {"electrons_per_atom": 8.9, "centre_eV": -3.06, "lower_mark_eV": -5.3, "upper_mark_eV": -0.5}, "Au 5d": {"electrons_per_atom": 9.7, "centre_eV": -4.22, "lower_mark_eV": -6.3, "upper_mark_eV": -1.9}}, "states_at_the_fermi_level_per_eV_per_atom": 0.83, "mean_states_per_eV_per_atom_in_ranges_from_the_fermi_level": {"−1.5 to 0 eV": 1.33, "−0.3 to 0 eV": 1.06, "0 to 0.3 eV": 0.71, "0 to 1.5 eV": 0.38}, "shares_at_the_fermi_level_percent": {"Pd 4d": 50, "Pt 5d": 33, "Au 5d": 5, "the rest": 12}, "states_at_the_fermi_level_per_eV_per_atom_of_its_element": {"Pd 4d": 1.05, "Pt 5d": 1.38, "Au 5d": 0.099}}, "structure": {"cell": {"a": 2.823, "c": 34.812}, "sites": [["Pd", "6c", 0, 0, 0.3977], ["Pt", "3a", 0, 0, 0], ["Au", "6c", 0, 0, 0.2023]], "relaxed_in": "r²SCAN", "starting_structure": "a calculated one from the Alexandria database"}, "ground_state": {"method": "r²SCAN", "program": "our DFT code", "energy_above_hull_meV_per_atom": 55, "magnetic_order": "antiferromagnetic", "kind_of_order_is_decided_in_this_method": false}, "notes_on_the_results": {"notes": ["Within 1.5 eV of the Fermi level the density of states, per eV and atom and averaged over about 0.1 eV, is highest (1.69) at the lower end of that range. Within 1.5 eV of the Fermi level it is lowest (0.26) at the upper end of that range.", "The remaining notes are on the crystal's structure and ground state.", "The magnetic order is undecided, since the lowest states are too close to rank with confidence. DFT often gives a metal weak moments that the real one lacks, so this one's may not be real.", "Spin–orbit coupling takes the ground state's density of states at the Fermi level from 0.83 to 1.08 per eV per atom. So large a change may come from a sharp peak, and is then unreliable.", "Spin–orbit coupling takes the ground state's largest spin moment from 0.34 to 0.14 μB."]}, "run_times": {"this_property": ["Our DFT code, r²SCAN single point with density of states (10 atoms, 14×14×14 k-mesh, 27×27×27 k-mesh for the density of states, spin-polarised): 3.1 min on 16 vCPUs (AMD EPYC)."]}}